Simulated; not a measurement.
{"formula": "Sr2TiRuO6", "space_group": "P4/mmm", "property": "magnetic ground state among collinear orders", "method": {"name": "r²SCAN", "program": "dft", "known_error": "On oxides and halides that come out as metals without a U in our tests, it told rightly whether a magnet has a net moment or is an antiferromagnet in 25 of 44, and gave moments to 32 of 38 that have no magnetic order. Its competing phases and elements may have used any of our builds. Put on one zero, their energies agreed within 0.13 meV per atom in nine of ten, but about one magnetic run in fifty ended in another state."}, "notes": ["The moments are spins alone, and a site's is that within a sphere whose radius is about 0.4 of its atom's shortest bond. That holds only a third to three quarters of a 4d or 5d ion's spin.", "A label such as O1 counts that element's sites, in the structure's order.", "Without a U, r²SCAN can turn an insulating oxide or halide with moments into a metal.", "r²SCAN can give a metal moments that are too large, or that the real one lacks, and can choose the wrong order."], "caution": "Some of these results are doubtful; see the notes after them.", "values": {"magnetic_order": "ferromagnetic", "kind_of_order_is_decided_in_this_method": false, "net_moment_μB_per_formula_unit": 2.0, "magnetisation_T": 0.19, "site_moments_μB": {"Ru": 1.1, "O1": 0.21, "O3": 0.04}, "spin_polarisation_at_fermi_level_percent": -97, "list_of_orders": [{"order": "parallel spins", "energy_meV_per_magnetic_atom": 0}, {"order": "spins opposed in none of the Ru–Ru pairs at 3.91 Å and all at 7.86 Å", "energy_meV_per_magnetic_atom": 4.2}, {"order": "spins opposed in 1/4 of the Ru–Ru pairs at 3.91 Å and none at 7.86 Å", "energy_meV_per_magnetic_atom": 11.9}, {"order": "spins opposed in half of the Ru–Ru pairs at 3.91 Å and all at 7.86 Å", "energy_meV_per_magnetic_atom": 84}, {"order": "spins opposed in all of the Ru–Ru pairs at 3.91 Å and none at 7.86 Å (0.6 μB on Ru)", "energy_meV_per_magnetic_atom": 143}]}, "structure": {"cell": {"a": 3.915, "c": 7.854}, "sites": [["Sr", "2g", 0, 0, 0.2465], ["Ti", "1c", 0.5, 0.5, 0], ["Ru", "1d", 0.5, 0.5, 0.5], ["O", "2e", 0, 0.5, 0.5], ["O", "2f", 0, 0.5, 0], ["O", "2h", 0.5, 0.5, 0.2465]], "relaxed_in": "r²SCAN", "starting_structure": "a calculated one from the Materials Project"}, "ground_state": {"method": "r²SCAN", "program": "dft", "energy_above_hull_meV_per_atom": 15}, "notes_on_the_results": {"notes": ["By their coarse meshes of k-points, the list's energies can be several meV off.", "The polarisation is averaged over about 0.1 eV, and is negative since it favours the minority spin.", "The crystal lies 15 meV per atom above another structure of this formula, one from OQMD in space group Fm-3m.", "The magnetic order is undecided, since the lowest states are too close to rank with confidence. One of them has opposed spins and no net moment, and the values are for another. The pairs that O bridges at over 140° are Ru–O–Ru at 3.92 Å (180°).", "This is the lowest state found from eight collinear starts. The list's distances and energies, per Ru, are from rougher runs with fewer k-points, on the structure relaxed from parallel spins. With the full k-points, and relaxed only where that promised a gain, the best other state lies 1.9 meV per Ru higher. The list leaves out further states, from +85 up.", "The Ru ions lie on a symmetry axis and, by a rough count from the net moment, may have their d level partly filled, and no run started from a Jahn–Teller distortion that alternates from ion to ion. So r²SCAN could have missed a gap that needs such a distortion, or an order of the orbitals or charges.", "The majority spin has a gap of 0.24 eV, with the Fermi level within 0.05 eV of its upper edge.", "The ground state leaves out spin–orbit coupling, which is strong on Ru, and can change or remove the moments, and with them the order and any gap."]}}